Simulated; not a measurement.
{"formula": "NaRuO2F2", "space_group": "P2_1/c", "property": "refractive index and optical absorption", "method": {"name": "r²SCAN by independent particles, moved to HSE06's gap, without excitons, local fields, phonons or spin–orbit coupling", "program": "dft", "known_error": "We have no test on magnets, and in our tests on 54 other crystals with direct gaps over 1.2 eV, it missed the refractive index measured below the gap by 3% on average."}, "notes": ["The onsets share the error of HSE06's gap. In our one test on a magnet of a 4d or 5d metal HSE06's gap was about 2 eV wider than the measured one, and in 44 magnetic insulators of 3d metals it missed by 0.7 eV on average.", "The remaining notes are on the crystal's structure and ground state.", "r²SCAN can choose the wrong magnetic order, or give one to a crystal that really has none."], "caution": "Some of these results are doubtful; see the notes after them.", "values": {"refractive_index_at_long_wavelengths": 2.62, "electronic_permittivity": 7.05, "refractive_index_at_589_nm": 3.88, "refractive_index_at_589_nm_by_polarisation": {"perpendicular to the bc plane": 2.55, "along b": 3.62, "along c": 5.46}, "birefringence_at_long_wavelengths": 1.028, "birefringence_at_589_nm": 2.918, "abbe_number": null, "onset_of_direct_absorption_at_1_per_μm_eV": 1.92, "onset_above_band_gap_eV": 0.13, "onset_of_direct_absorption_at_10_per_μm_eV": 1.99, "direct_absorption_at_589_nm_per_μm": 18, "efficiency_of_an_ideal_solar_cell_0.5_μm_thick_by_direct_absorption_percent": 22.4}, "structure": {"cell": {"a": 7.925, "b": 5.258, "c": 7.184, "beta": 100.61}, "sites": [["Na", "4e", 0.1356, 0.208, 0.3891], ["Ru", "4e", 0.3505, 0.7356, 0.2101], ["O", "4e", 0.3339, 0.6424, 0.9512], ["O", "4e", 0.4589, 0.0636, 0.8047], ["F", "4e", 0.1291, 0.5449, 0.1904], ["F", "4e", 0.1969, 0.0235, 0.1218]], "relaxed_in": "r²SCAN", "starting_structure": "a guess, made by putting other elements into another crystal's structure, and relaxing or resizing it with learned potentials"}, "ground_state": {"method": "r²SCAN", "program": "dft", "energy_above_hull_meV_per_atom": 0, "magnetic_order": "antiferromagnetic"}, "notes_on_the_results": {"notes": ["Every transition is moved up by 1.11 eV, which makes the least direct gap 1.92 eV, as in HSE06. The band gap in HSE06 is 1.79 eV, and without phonons nothing is absorbed between the two.", "The transition across r²SCAN's least direct gap, at Γ, is weak: its Kane energy 2|p|²/m is 0.03 eV, as a mean over polarisations. The first transition at that point whose mean Kane energy is 1 eV or more lies 2.43 eV higher. But absorption is strong just above that gap, so the transition across the least direct gap doesn't describe the edge.", "The polarisations' onsets lie close together: their spread, from where one reaches 1 per μm to where all do, is 0.03 eV.", "Up to 9 eV, the mean ε₂, smoothed by 0.1 eV, has peaks of 12 at 2.6 eV, 4.9 at 4.4 eV and 4.7 at 8.3 eV.", "Light of 589 nm lies above the direct gap, so the index there is the real part of a complex one, which we haven't tested and which can change fast with the wavelength. The mean index doesn't rise from 656 nm to 486, where it is 3.50 and 3.43, so it has no Abbe number.", "The mean indices, the absorption, its onsets and the efficiency are from n and k averaged over the three principal polarisations, whose permittivities are the eigenvalues of the complex tensor. The electronic permittivity is the mean of those eigenvalues in the static limit, and so needn't be the mean index squared. At 589 nm the three polarisations have indices of 2.56, 3.62 and 5.46, and coefficients 4πk/λ of 2.5, 12 and 40 per μm. Where the polarisations differ much, a real film or powder can be far from their mean, depending on its grains' size and orientation.", "Sunlight (AM1.5G) offers 20.0 mA/cm² above the band gap of 1.79 eV, of which a film 500 nm thick on a mirror, with no reflection at its front, absorbs 16.4 by direct transitions. With only the radiative loss of a perfect absorber with that gap, a film's efficiency would be 22.4%. That is as uncertain as the absorption near the edge.", "The shift exceeds the gap that it corrects, so the strength of the absorption near the edge is uncertain. Where that absorption is strong, the index is uncertain too, even at long wavelengths. In a magnet one shift for all transitions is crude, and those within an ion's own shell, which colour many such crystals, are missing.", "The remaining notes are on the crystal's structure and ground state.", "Without a U, the gap in r²SCAN of a compound with moments on an open d shell can be several times too narrow.", "The ground state leaves out spin–orbit coupling, which is strong on Ru, and can change or remove the moments, and with them the order and any gap."]}, "run_times": {"this_property": ["HSE06 single point with band energies (24 atoms, 24 k-points, bands at 7 k-points, spin-polarised): 90 s on 16 vCPUs (Intel Xeon).", "r²SCAN single point with independent-particle optics (24 atoms, 144 k-points, 72-point k-mesh for the optics, 189 bands, k·p interpolation between the k-points, spin-polarised): 2.3 min on 16 vCPUs (Intel Xeon).", "r²SCAN single point with independent-particle optics (24 atoms, 144 k-points, 1 k-point for the optics, 51 empty bands, spin-polarised): 2.1 min on 16 vCPUs (Intel Xeon).", "Together these used 94 vCPU-minutes."]}}